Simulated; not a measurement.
{"formula": "Na2MoTe4O12", "space_group": "C2/c", "property": "orbital make-up of the electronic states", "method": {"name": "r²SCAN, with Löwdin's projections of the states", "program": "our DFT code", "known_error": "In our tests on 61 crystals, our DFT code and VASP agreed within 0.05 eV on a centre and 1 point on a share nine times in ten, but another choice of orbitals often changes a share by 10 to 60% of itself, and typically moves a centre by 0.1 eV, or by 0.3 for an early metal's d and 0.7 for a metal's p."}, "notes": ["Our DFT code projects the states on free atoms' orbitals, made orthogonal by Löwdin's method, and our own script averages over energy, so counts and shares are approximate.", "A shell's centre is the mean energy of the middle 80% of its filled states, over all its element's atoms, and its marks are the means around their 10% and 90% points. Its count includes its share of the bonds, so a formally empty shell has one too.", "What a shell has below the lowest energy that is counted, as in the 2s bands of N, O and F, is left out, so its count can be short.", "Energies are from the valence-band top, and states are counted down to −12 eV, or −17 for Te 5s. A shell may have gaps between its marks, so its centre is a mean and needn't be a level. Weight in a distant band can pull a mark far out, and the centre too.", "The shares of the highest filled and the lowest empty state are means over any states that are degenerate with them. Those within 0.3 eV can differ, since a flatter band nearby can outweigh that state.", "The rest of the states lies in shells that aren't named, such as most elements' outer s, or in no orbital, as between the atoms. Most metals' empty p shells aren't projected on, so their neighbours' counts and shares take in part of that weight.", "These states are calculated without spin–orbit coupling, which would split Te 5p.", "The remaining notes are on the crystal's structure and ground state.", "The gap in r²SCAN is typically 20 to 30% too narrow, by our tests."], "values": {"filled_shells": {"Mo 4d": {"electrons_per_atom": 3.4, "centre_eV": -4.48, "lower_mark_eV": -6.1, "upper_mark_eV": -2.8}, "Te 5s": {"electrons_per_atom": 1.4, "centre_eV": -8.09, "lower_mark_eV": -10.9, "upper_mark_eV": -0.7}, "Te 5p": {"electrons_per_atom": 1.9, "centre_eV": -4.3, "lower_mark_eV": -6.5, "upper_mark_eV": -1.1}, "O 2p": {"electrons_per_atom": 5.0, "centre_eV": -2.72, "lower_mark_eV": -6.0, "upper_mark_eV": -0.8}}, "shares_within_0.3_eV_of_the_valence_band_top_percent": {"O 2p": 70, "Te 5s": 14, "Te 5p": 13, "Mo 4d": 1, "the rest": 3}, "shares_within_0.3_eV_of_the_conduction_band_bottom_percent": {"Mo 4d": 54, "O 2p": 31, "Te 5p": 9, "the rest": 6}, "shares_of_the_highest_filled_state_percent": {"O 2p": 72, "Te 5s": 13, "Te 5p": 12, "the rest": 3}, "shares_of_the_lowest_empty_state_percent": {"Mo 4d": 52, "O 2p": 30, "Te 5p": 12, "the rest": 6}}, "structure": {"cell": {"a": 17.352, "b": 5.812, "c": 11.321, "beta": 104.97}, "sites": [["Na", "8f", 0.21, 0.2315, 0.2629], ["Mo", "4e", 0, 0.3359, 0.25], ["Te", "8f", 0.0958, 0.2229, 0.5952], ["Te", "8f", 0.1559, 0.3227, 0.9332], ["O", "8f", 0.0128, 0.3763, 0.6347], ["O", "8f", 0.0244, 0.1498, 0.1449], ["O", "8f", 0.1097, 0.3997, 0.3387], ["O", "8f", 0.1598, 0.1522, 0.7514], ["O", "8f", 0.1624, 0.4921, 0.5889], ["O", "8f", 0.2428, 0.0753, 0.073]], "relaxed_in": "r²SCAN", "starting_structure": "a measured one from the Crystallography Open Database"}, "ground_state": {"method": "r²SCAN", "program": "our DFT code", "energy_above_hull_meV_per_atom": 0, "magnetic_order": "none"}, "run_times": {"this_property": ["Our DFT code, r²SCAN single point with density of states (38 atoms, 75 k-points, 500-point k-mesh for the density of states): 1.9 min on 16 vCPUs (AMD EPYC)."]}}